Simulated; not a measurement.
{"formula": "K2FeF6", "space_group": "C2/m", "property": "band gap", "method": {"name": "HSE06, without phonons or spin–orbit coupling", "program": "dft", "known_error": "In our tests on 44 magnetic insulators of 3d metals, HSE06 missed the measured gap, mostly an edge of absorption, by 0.7 eV on average, and was usually too wide."}, "notes": ["The least direct gap is taken within one spin.", "HSE06's band edges were sought on its k-mesh, at points where the ground state's bands lie at or near their edges, and where its own levels pointed to a narrower gap. So a place that symmetry doesn't fix is usually taken from those bands, and is only rough.", "Coordinates of k are in the reciprocal axes of the conventional cell.", "The remaining notes are on the crystal's structure and ground state.", "r²SCAN+U can choose the wrong magnetic order, or give one to a crystal that really has none.", "With a U, an order of the d orbitals can distort a crystal far more than it really does."], "caution": "The crystal's structure or ground state is in some doubt; see the notes after the results.", "structure": {"cell": {"a": 9.987, "b": 5.513, "c": 4.602, "beta": 90.46}, "sites": [["K", "4i", 0.3256, 0, 0.7109], ["Fe", "2a", 0, 0, 0], ["F", "4i", 0.1676, 0, 0.2184], ["F", "8j", 0.0696, 0.2334, 0.7751]], "relaxed_in": "r²SCAN+U (U = 2.5 eV on Fe)", "starting_structure": "a calculated one, made by putting other elements into a structure from the Materials Project or the Crystallography Open Database and relaxing it with the learned potential PET-OMat"}, "values": {"band_gap_eV": 2.19, "gap_type": "indirect", "valence_top_at": "Γ", "conduction_bottom_at": "zone-boundary point k = (0.5, 0.5, −0.5)", "least_direct_gap_eV": 2.26, "least_direct_gap_at": "near k = (0.06, 0.43, 0.5)", "sizes_of_the_largest_moments_within_atomic_spheres_μB": {"Fe": 3.27, "F": 0.14}}, "ground_state": {"method": "r²SCAN+U", "program": "dft", "energy_above_hull_meV_per_atom": 0, "band_gap_eV": 0.64, "magnetic_order": "ferromagnetic", "kind_of_order_is_decided_in_this_method": false}, "notes_on_the_results": {"notes": ["Both edges belong to the majority spin.", "The remaining notes are on the crystal's structure and ground state.", "The crystal's relaxation began in space group P-3m1 with 9 atoms in the primitive cell, and didn't keep that symmetry.", "The magnetic order is undecided, since the lowest states are too close to rank with confidence."]}, "run_times": {"this_property": ["HSE06 single point with band energies (9 atoms, 64 k-points, bands at 2 k-points, spin-polarised): 12 s on 16 vCPUs (AMD EPYC)."]}}